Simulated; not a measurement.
{"formula": "Ca2Pd5Bi3", "space_group": "Cmc2_1", "property": "plasma frequency and Fermi velocity", "method": {"name": "r²SCAN", "program": "The DFT code and BoltzTraP2 26.3.1", "known_error": "In our tests on 28 metals, its plasma frequencies missed the measured ones by 13% in the median and were mostly too high, most of all in the magnets Fe and FeSn, at 1.7 and 2.6 times the measured."}, "notes": ["BoltzTraP2 interpolated the bands from 651 irreducible k-points. The sums over the Fermi surface are at 300 K, without spin–orbit coupling. The plasma frequency is Drude's, unscreened. All electrons are taken to have one mean free path λ, which isn't calculated. Correlations that make electrons heavier are left out."], "values": {"plasma_frequency_eV": 2.62, "rms_fermi_velocity_1e5_m_per_s": 4.0, "resistivity_times_mean_free_path_1e-16_ohm_m2": 30.4, "lowest_plasma_frequency_eV": 1.39, "highest_plasma_frequency_eV": 3.68, "resistivity_times_mean_free_path_along_best_axis_1e-16_ohm_m2": 16.2, "resistivity_times_mean_free_path_along_worst_axis_1e-16_ohm_m2": 95.4}, "structure": {"cell": {"a": 4.375, "b": 25.947, "c": 7.616}, "sites": [["Ca", "4a", 0, 0.0189, 0], ["Ca", "4a", 0, 0.3174, 0.0466], ["Pd", "4a", 0, 0.1248, 0.1886], ["Pd", "4a", 0, 0.2025, 0.8811], ["Pd", "4a", 0, 0.2318, 0.3087], ["Pd", "4a", 0, 0.3845, 0.4441], ["Pd", "4a", 0, 0.4628, 0.1861], ["Bi", "4a", 0, 0.1063, 0.71], ["Bi", "4a", 0, 0.2921, 0.6096], ["Bi", "4a", 0, 0.434, 0.8044]], "relaxed_in": "r²SCAN", "starting_structure": "a calculated one from the Alexandria database"}, "ground_state": {"method": "r²SCAN", "program": "dft", "energy_above_hull_meV_per_atom": 34, "magnetic_order": "none"}, "notes_on_the_results": {"notes": ["The plasma frequency is 3.68 eV along a, 2.26 along c and 1.39 along b, with a root mean square of 2.62. On their own k-mesh, these sums have 0.35 states per eV and atom at the Fermi level.", "The resistivity times λ is 16.2 × 10⁻¹⁶ Ω m² along a, 37.8 along c and 95.4 along b, with a harmonic mean of 30.4."]}, "run_times": {"this_property": ["r²SCAN single point with band energies, 8 runs (20 atoms, 135 k-points): from 67 s (bands at 51 k-points) to 4.0 min (bands at 320 k-points) on 16 vCPUs, summing to 19 min.", "BoltzTraP2, band interpolation and Boltzmann transport, 4 runs (20 atoms): from 3 s (11 bands, 51 irreducible k-points) to 6 s (11 bands, 651 irreducible k-points) on 4 vCPUs (AMD EPYC), summing to 17 s.", "Together these used 5.2 vCPU-hours."]}}